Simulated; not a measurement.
{"formula": "BaCu2(PO4)2·H2O", "space_group": "P2_12_12_1", "property": "magnetic ground state among collinear orders", "method": {"name": "r²SCAN", "program": "dft", "known_error": "On insulators without a U in our tests, it told rightly whether a magnet has a net moment or is an antiferromagnet in 124 of 135, missed measured ordered moments by 0.4 μB on average, and gave an order to 9 of 22 that really have none. Its competing phases and elements may have used any of our builds. Put on one zero, their energies agreed within 0.13 meV per atom in nine of ten, but about one magnetic run in fifty ended in another state."}, "notes": ["The moments are spins alone, and a site's is that within a sphere whose radius is about 0.4 of its atom's shortest bond.", "A label such as Cu1 counts that element's sites, in the structure's order."], "caution": "Some of these results are doubtful; see the notes after them.", "structure": {"cell": {"a": 5.159, "b": 9.74, "c": 14.649}, "sites": [["Ba", "4a", 0.005, 0.0219, 0.4643], ["Cu", "4a", 0.0202, 0.7523, 0.2601], ["Cu", "4a", 0.1006, 0.9872, 0.7195], ["H", "4a", 0.016, 0.0817, 0.0863], ["H", "4a", 0.1391, 0.4811, 0.3524], ["P", "4a", 0.0139, 0.7761, 0.8663], ["P", "4a", 0.0197, 0.6975, 0.6233], ["O", "4a", 0.0093, 0.354, 0.8757], ["O", "4a", 0.0139, 0.0397, 0.1472], ["O", "4a", 0.0249, 0.1362, 0.9702], ["O", "4a", 0.0509, 0.8232, 0.9633], ["O", "4a", 0.0576, 0.6192, 0.8602], ["O", "4a", 0.1912, 0.1341, 0.8093], ["O", "4a", 0.2107, 0.3467, 0.1593], ["O", "4a", 0.2246, 0.8452, 0.8024], ["O", "4a", 0.245, 0.6794, 0.1686]], "relaxed_in": "r²SCAN", "starting_structure": "a measured one from the Crystallography Open Database"}, "values": {"magnetic_order": "antiferromagnetic", "kind_of_order_is_decided_in_this_method": true, "net_moment_μB_per_formula_unit": 0.0, "site_moments_μB": {"Cu1": [0.69, -0.69], "Cu2": [0.69, -0.69], "O1": [0.05, -0.05], "O5": [0.05, -0.05], "O7": [0.05, -0.05], "O9": [0.05, -0.05]}, "list_of_orders": [{"order": "the ground state's order (spins opposed in all of the Cu1–Cu2 pairs at 3.19 Å, all at 3.25 Å and none at 3.81 Å)", "energy_meV_per_magnetic_atom": -9.3}, {"order": "spins opposed in none of the Cu1–Cu2 pairs at 3.19 Å, all at 3.25 Å and all at 3.81 Å", "energy_meV_per_magnetic_atom": -7.1}, {"order": "spins opposed in none of the Cu1–Cu2 pairs at 3.19 Å, all at 3.25 Å and none at 3.81 Å", "energy_meV_per_magnetic_atom": -6.2}, {"order": "spins opposed in half of the Cu1–Cu2 pairs at 3.19 Å, all at 3.25 Å and half at 3.81 Å", "energy_meV_per_magnetic_atom": -5.3}, {"order": "parallel spins", "energy_meV_per_magnetic_atom": 0}]}, "ground_state": {"method": "r²SCAN", "program": "dft", "energy_above_hull_meV_per_atom": 0}, "notes_on_the_results": {"notes": ["By their coarse meshes of k-points, the list's energies can be several meV off.", "Spins are opposed in all of the Cu1–Cu2 pairs at 3.20 Å and in all at 3.26 Å.", "This is the lowest state found from 48 collinear starts. The list's distances and energies, per Cu, are from rougher runs with fewer k-points, on the structure relaxed from parallel spins. With the two compared states relaxed and with the full k-points, this state lies 9.6 meV per Cu below parallel spins. The list leaves out further states, from −5.2 up.", "Without a U, the gap in r²SCAN of a compound with moments on an open d shell can be several times too narrow."]}}